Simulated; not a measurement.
{"formula": "Ga3AlN4", "space_group": "P-43m", "property": "band gap under pressure", "method": {"name": "r²SCAN, from cells of slightly less and more volume with the shape and atoms relaxed, at 0 K", "program": "dft", "known_error": "In our tests of r²SCAN on nine mostly stiff crystals without moments, the gap's dE/d ln V was on average 1.0 eV from the measured one and its dE/dP 7 meV per GPa, though a soft crystal's error per GPa can be many times that."}, "notes": ["The remaining notes are on the crystal's structure and ground state.", "The gap in r²SCAN is typically 20 to 30% too narrow, by our tests."], "structure": {"cell": {"a": 4.466}, "sites": [["Ga", "3c", 0, 0.5, 0.5], ["Al", "1a", 0, 0, 0], ["N", "4e", 0.2447, 0.2447, 0.2447]], "relaxed_in": "r²SCAN", "starting_structure": "a calculated one from the Open Quantum Materials Database"}, "values": {"gap_slope_with_pressure_meV_per_GPa": 36.5, "gap_slope_with_log_volume_eV": -7.31, "least_direct_gap_slope_with_log_volume_eV": -7.31, "hydrostatic_bulk_modulus_GPa": 200}, "ground_state": {"method": "r²SCAN", "program": "dft", "energy_above_hull_meV_per_atom": 12, "band_gap_eV": 2.82, "magnetic_order": "none"}, "notes_on_the_results": {"notes": ["With 2% less and more volume (steps of 0.02 in ln V), and the shape and atoms relaxed, the pressure changes by +4.18 and −3.84 GPa, which is a bulk modulus of 200 GPa.", "The r²SCAN gap changes by +147 meV when squeezed and by −146 meV when stretched, so dE/d ln V is −7.31 eV and dE/dP is 36.5 meV per GPa.", "The gap stays direct, so the least direct gap has nearly the same slope.", "The remaining notes are on the crystal's structure and ground state.", "Another structure of this formula, one from the Materials Project in space group Pm, lies 8 meV per atom below the crystal."]}, "run_times": {"this_property": ["r²SCAN relaxation in a fixed cell, 3 runs (8 atoms, 500 k-points): from 7 s (1 step) to 9 s (2 steps) on 4 vCPUs (AMD EPYC), summing to 24 s.", "r²SCAN single point with band energies, 3 runs (8 atoms, 5×5×5 k-mesh, bands at 19 k-points): 4 to 6 s each on 4 vCPUs (AMD EPYC), summing to 15 s.", "Together these used 2.6 vCPU-minutes."]}}